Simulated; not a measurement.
{"formula": "RbMnVI6", "space_group": "C2", "property": "magnetic ordering temperature, exchange couplings and magnons", "method": {"name": "r²SCAN+U+rVV10 (U = 1.7 eV on Mn and 1 eV on V) fit to collinear orders' energies, with a classical Monte Carlo", "program": "The DFT code and UppASD 6.0.2", "known_error": "On oxides and fluorides with a U it was mostly too low, and came within a quarter of the measured ordering temperature for 7 of 9 in our first test but only 1 of 11 in a second, where it gave 0.1 to 2 times the measured one, and it was far too high for a ferromagnetic iodide."}, "notes": ["These values belong to the calculated collinear order, which may well not be the real one, and another order would have others.", "The couplings are from the energies of collinear orders, with the relaxed crystal held. 18 runs were made, in cells of up to 18 atoms. The k-meshes have 32 to 60 points.", "The model leaves out anisotropy, which can hold a collinear order against a small gain.", "The Curie–Weiss temperature is much rougher than an ordering temperature, and can have the wrong sign where couplings compete.", "A coupling's neighbours are the number of such pairs that an atom of its first site has, on average.", "With a U the couplings and magnons may still be too strong. Classical spins order too low, which can hide that in the temperature.", "The values leave out spin–orbit coupling.", "The remaining notes are on the crystal's structure and ground state.", "In our tests on five chlorides and bromides, the gap in r²SCAN with a U was up to 1.5 eV too narrow.", "With spin–orbit coupling a gap in r²SCAN+U+rVV10 is usually too narrow, so it needn't be nearer the real one than the gap without.", "r²SCAN+U+rVV10 can choose the wrong magnetic order, or give one to a crystal that really has none.", "With a U, an order of the d orbitals can distort a crystal far more than it really does."], "caution": "The crystal's structure or ground state is in some doubt; see the notes after the results.", "values": {"curie_temperature_K": null, "mean_field_temperature_K": null, "curie_weiss_temperature_K": 16, "model_keeps_the_order": false, "magnon_bandwidth_meV": null, "mean_spins_with_what_they_induce_μB": {"Mn": 5.0, "V": 2.0}, "chief_couplings": [{"pair": "Mn–V", "distance_Å": 4.22, "neighbours": 2, "J_meV": 1.94}, {"pair": "Mn–V", "distance_Å": 4.28, "neighbours": 1, "J_meV": 2.9}, {"pair": "Mn–V", "distance_Å": 8.42, "neighbours": 1, "J_meV": 0.11}, {"pair": "Mn–Mn", "distance_Å": 7.34, "neighbours": 4, "J_meV": -0.15}, {"pair": "Mn–Mn", "distance_Å": 7.36, "neighbours": 2, "J_meV": -0.15}, {"pair": "V–V", "distance_Å": 7.34, "neighbours": 4, "J_meV": 0.33}, {"pair": "V–V", "distance_Å": 7.36, "neighbours": 2, "J_meV": -0.21}, {"pair": "V–V", "distance_Å": 7.91, "neighbours": 2, "J_meV": -0.09}]}, "structure": {"cell": {"a": 7.357, "b": 12.707, "c": 7.911, "beta": 90.6}, "sites": [["Rb", "2a", 0, 0, 0], ["Mn", "2b", 0, 0.3317, 0.5], ["V", "2b", 0, 0.6687, 0.5], ["I", "4c", 0.1277, 0.5051, 0.7067], ["I", "4c", 0.1767, 0.8118, 0.7061], ["I", "4c", 0.1929, 0.1807, 0.706]], "relaxed_in": "r²SCAN+U+rVV10 (U = 1.7 eV on Mn and 1 eV on V)", "starting_structure": "a calculated one from the Alexandria database"}, "ground_state": {"method": "r²SCAN+U+rVV10", "program": "dft", "energy_above_hull_meV_per_atom": 54, "magnetic_order": "ferromagnetic", "kind_of_order_is_decided_in_this_method": false}, "notes_on_the_results": {"notes": ["They are fitted to E = −Σ J e·e over pairs of unit vectors, so a positive J favours parallel spins. There are 9 couplings, out to 8.4 Å, which take in those of longer bonds. Of the couplings, 1 is too small to tell from none, and taken as none. The fit misses the energies by 0.04 meV per spin, where those energies span 6.9 meV per spin. With only 7 of the couplings it misses by 0.08, so the others may be standing in for something else, and the results are rough.", "All of one atom's couplings add up to: Mn +6.00, V +7.64 meV.", "Cooled in UppASD, the model ends in another collinear order, 0.09 meV per spin below this order. That gain is 2.4% of the cooled state's energy. In that state the V–V pairs at 7.91 Å that are parallel in this order have a mean cosine of −1.00.", "In a classical Monte Carlo (UppASD) the cooled state orders at 13 K, against 27 K in mean field. Since that state isn't the collinear order that was calculated, neither of its temperatures is given as a value.", "With the same couplings, quantum spins that all had one S would have mean-field and Curie–Weiss temperatures (S + 1)/S times as large as these classical ones. But the model's moments differ in size, and if the real spins do too, no such factor holds.", "The remaining notes are on the crystal's structure and ground state.", "The crystal's relaxation began in space group P312 with 9 atoms in the primitive cell, and didn't keep that symmetry.", "The magnetic order is undecided, since the lowest states are too close to rank with confidence."]}, "run_times": {"this_property": ["r²SCAN+U+rVV10 single point, 18 runs (spin-polarised): from 17 s to 2.0 min (both of those: 18 atoms, 32 k-points) on 16 vCPUs, summing to 18 min.", "UppASD, classical Heisenberg Monte Carlo temperature scan with the model's ground state (2 spins and 11 couplings per cell, supercells of some thousands of spins): 39 s on 16 vCPUs (AMD EPYC).", "Together these used 5.0 vCPU-hours."]}}